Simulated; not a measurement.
{"formula": "Tm2Ni12P7", "space_group": "P-6", "property": "vacancy", "of": {"defect": "Tm vacancy", "site": ["Tm", "1d", "1/3", "2/3", 0.5], "charge": 0}, "method": {"name": "r²SCAN supercell, relaxed in a fixed cell", "program": "our DFT code", "known_error": "In 25 pure metals the vacancy's energy was 0.3 eV from the measured one on average and up to 1.1 eV off; no alloy or metallic compound was checked, and of magnetic compounds only two oxides, whose O vacancies were 0.3 and 0.9 eV too high."}, "notes": ["It is in a supercell of 63 atoms that repeats every 9.7 Å.", "The 4f electrons of Tm are held in the core, so their moments are left out, and their number can't change beside a vacancy.", "In the compound the chemical potential of Tm is at most its element's, and wherever it is lower, the vacancy costs less by as much.", "An element's sites are numbered in the order in which the structure lists them.", "The remaining notes are on the crystal's structure and ground state.", "Tm is calculated as trivalent, with its 4f electrons held in the core, so their moment and levels are left out. Its PAW file is pslibrary's, regenerated with an added f projector that was set by agreement with VASP."], "structure": {"cell": {"a": 8.953, "c": 3.641}, "sites": [["Tm", "1a", 0, 0, 0], ["Tm", "1d", "1/3", "2/3", 0.5], ["Ni", "3j", 0.1009, 0.3955, 0], ["Ni", "3j", 0.3919, 0.2109, 0], ["Ni", "3k", 0.0483, 0.7654, 0.5], ["Ni", "3k", 0.5448, 0.1173, 0.5], ["P", "1e", "2/3", "1/3", 0], ["P", "3j", 0.0752, 0.6286, 0], ["P", "3k", 0.2609, 0.0389, 0.5]], "relaxed_in": "r²SCAN", "starting_structure": "a calculated one from the Materials Project"}, "values": {"formation_energy_with_its_atom_put_in_its_element_eV": 3.88, "the_same_with_no_atom_moved_eV": 4.05, "element_as": "hcp Tm (space group P6_3/mmc; taken without spin, though weak 5d moments would lower that metal by about 25 meV per atom in r²SCAN with 4f frozen)", "change_of_net_moment_without_4f_moments_muB": 0.0}, "ground_state": {"method": "r²SCAN", "program": "our DFT code", "energy_above_hull_meV_per_atom": 0, "magnetic_order_without_4f_moments": "none"}, "notes_on_the_results": {"notes": ["Of the sites that DFT relaxed, the cheapest is Tm2.", "Relaxing moves the nearest atoms: 6 P by 0.08 Å inwards; 9 Ni by under 0.01 Å on average.", "A learned potential (PET-OMat) gave DFT its first guesses, and found no other low minimum by pushing the atoms around this vacancy. Also relaxed: Tm1, 0.13 eV higher (its largest move is P's 0.04 Å)."]}, "run_times": {"this_property": ["The learned potential PET-OMat, relaxations of a supercell with a vacancy (62 atoms, 2 defect positions): 48 s on 16 vCPUs (AMD EPYC).", "Our DFT code, r²SCAN relaxation in a fixed cell, 3 runs (3×3×3 k-mesh, 4 steps): from 38 s (62 atoms) to 85 s (63 atoms) on 16 vCPUs (AMD EPYC), summing to 2.8 min.", "Our DFT code, r²SCAN single point, 9 runs: from 28 s (62 atoms, 3×3×3 k-mesh) to 2.7 min (62 atoms, 6×6×6 k-mesh) on 16 vCPUs (AMD EPYC), summing to 11 min.", "Our DFT code, r²SCAN single point (21 atoms, 81 k-points): 34 s on 4 vCPUs (AMD EPYC).", "Together these used 4.0 vCPU-hours.", "Its runs, timed or not, include those on the perfect crystal, but not any shared ones behind its element's energy."]}}